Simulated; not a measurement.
{"formula": "Ni2MnIn", "space_group": "Fm-3m", "property": "relaxed structure and ground state", "method": {"name": "r²SCAN", "program": "dft", "in_general": "The crystal is relaxed with density functional theory in a plane-wave PAW code, using r²SCAN, a meta-GGA functional, with spin. DFT starts from a learned potential's guess (PET-MAD or PET-OMat) where that lies near the starting structure, and from the starting structure too where the guess goes far. A few collinear magnetic orders are tried wherever a moment survives, and the relaxation keeps the starting symmetry unless such an order lowers it. All this is at 0 K, for perfectly ordered crystals, without zero-point energy, spin–orbit coupling, a Hubbard U or long-range dispersion forces.", "caveats": ["In our tests r²SCAN made most magnetic metals' net moments too large, a few by over half. A weak moment can be several times too large, and even a large one may not be real."]}, "notes": ["In our tests r²SCAN made most magnetic metals' net moments too large, a few by over half. A weak moment can be several times too large, and even a large one may not be real."], "values": {"volume_Å3_per_atom": 13.68, "density_g_per_cm3": 8.71, "formation_energy_eV_per_atom": -0.208, "cohesive_energy_eV_per_atom": 3.94, "band_gap_eV": 0.0, "magnetic_order": "ferromagnetic", "net_spin_moment_μB_per_formula_unit": 4.84, "largest_atomic_spin_moment_μB": 3.85}, "structure": {"cell": {"a": 6.027}, "sites": [["Ni", "8c", 0.25, 0.25, 0.25], ["Mn", "4a", 0, 0, 0], ["In", "4b", 0.5, 0.5, 0.5]], "relaxed_in": "r²SCAN", "starting_structure": "a measured one from the Crystallography Open Database", "before_relaxation": {"space_group": "Fm-3m", "cell": {"a": 6.075}, "sites": [["Ni", "8c", 0.25, 0.25, 0.25], ["Mn", "4a", 0, 0, 0], ["In", "4b", 0.5, 0.5, 0.5]]}}, "measured": ["Measured at an unlisted temperature: a = 6.075 Å (Buschow et al., Journal of Magnetism and Magnetic Materials 38, 1, 1983; COD 1537968). The relaxed volume is 2.4% smaller."], "notes_on_the_results": {"notes": ["Relaxed Ni₂MnIn: space group Fm-3m, 4 atoms in the primitive cell, 13.68 Å³ per atom, 8.71 g/cm³", "Neighbours: Ni has 4 In at 2.61 Å, 4 Mn at 2.61 Å and 6 Ni at 3.01 Å. Mn has 8 Ni at 2.61 Å and 6 In at 3.01 Å. In has 8 Ni at 2.61 Å and 6 Mn at 3.01 Å.", "Formation energy: −0.208 eV per atom, from ferromagnetic fcc Ni (space group Fm-3m), antiferromagnetic δ-Mn (space group Im-3m, lower in r²SCAN than its usual form) and tetragonal In (space group I4/mmm).", "Magnetism: ferromagnetic, with a net moment of 4.84 μB per formula unit (μ₀M = 1.032 T). The moments within atomic spheres, whose radii are about 0.4 of each atom's shortest bond and so grow with it, are Ni 0.52, Mn 3.85 μB.", "This is the lowest state found from six collinear starts. On the structure relaxed from parallel spins, rougher runs with fewer k-points give the states these energies in meV per Ni or Mn atom, by the share of Mn–Mn pairs that are opposed: parallel, 0; 1/4 at 4.26 Å and half at 6.03 Å, +21; half at 4.26 Å and all at 6.03 Å, +33; 2/3 at 4.26 Å and 1/3 at 6.03 Å, +39. With each relaxed and with the full k-points, the best other state of short period lies 31 meV per Ni or Mn atom higher. An order that turns over less often, as with two layers up and two down, or unevenly, as with one spin in four, lies closer to parallel spins, at +21 meV per Ni or Mn atom in the rougher runs, but isn't counted as the best other state. The list leaves out further states, from +47 up.", "Band gap (r²SCAN): none, so it is a metal. The density of states at the Fermi level, averaged over about 0.1 eV, is 0.83 per eV per atom. Its spin polarisation is 58%, in favour of the minority spin."]}, "run_times": {"this_calculation": ["r²SCAN single point, 7 runs (spin-polarised): from 5 s (4 atoms, 6×6×6 k-mesh) to 23 s (16 atoms, 128 k-points, light settings) on 4 vCPUs, summing to 1.7 min.", "r²SCAN relaxation (4 atoms, 9×9×9 k-mesh, spin-polarised, 4 steps): 8 s on 4 vCPUs (AMD EPYC).", "r²SCAN relaxation, 2 runs (spin-polarised): 6 s (8 atoms, 392 k-points, 5 steps) and 11 s (4 atoms, 16×16×16 k-mesh, 4 steps) on 16 vCPUs.", "r²SCAN single point (4 atoms, 8×8×8 k-mesh, spin-polarised, light settings): 11 s on 4 vCPUs (AMD EPYC).", "r²SCAN single point with band energies (4 atoms, 16×16×16 k-mesh, bands at 145 k-points, spin-polarised): 17 s on 4 vCPUs (Intel Xeon).", "Together these used 14 vCPU-minutes."]}}